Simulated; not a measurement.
{"reaction": "Zr(NEtMe)(OMe)3 → ZrH(OMe)3 + MeN=CHMe", "what": "β-Hydride elimination from NEtMe in (ethylmethylamido)trimethoxozirconium, in the gas", "ligands": {"NEtMe": "ethylmethylamido", "OMe": "methoxo"}, "about": "Each species is calculated as one uncharged molecule in vacuum, in its lowest form found, whatever its form in a real solid, liquid or vapour. Molecules are chosen to fill series, and some have never been made.", "series": ["β-Hydride elimination from NEtMe in M(NEtMe)(OMe)3, in the gas", "β-Hydride elimination from X in Zr(OMe)3X, in the gas", "β-Hydride elimination from NEtMe in Zr(NEtMe)Z3, in the gas"], "method": {"program": "The DFT code, in Gaussian basis sets, with all electrons and scalar relativity (X2C).", "structures": "Shapes, conformers and spins were searched with the learned potential OrbMol-v2. The lowest few of each spin were then relaxed in PBE0-D3(BJ), which also gave the harmonic vibrations. That used x2c-TZVPPall on C and H, and the energies' basis on other atoms.", "energies": "Single points on those structures, each with a search for lower electronic states, in x2c-TZVPPall (quadruple zeta from K on) with added diffuse functions, and with no counterpoise correction. Open shells are unrestricted, and so is a singlet where that lowers it. Each species has the spin that is lowest in ωB97M-V, which is the main method. ωB97M(2) is a double hybrid.", "CCSD(T)": "On restricted Hartree–Fock orbitals, in x2c-TZVPPall, plus MP2's change on going to x2c-QZVPPall with added diffuse functions. Hf to Hg instead have cc-pwCVTZ-PP and cc-pwCVQZ-PP, with core potentials. The valence is correlated, with any shells just under it, and the rest is frozen. It isn't extrapolated to a complete basis.", "thermal_terms": "An ideal gas at 1 bar, of rigid rotors with PBE0-D3(BJ)'s unscaled harmonic vibrations. The entropy of modes under about 100 cm⁻¹ is damped by Grimme's formula. Only one conformer counts, so entropies and free energies of floppy molecules are rough. All the methods share these terms, and the spin–orbit shift.", "charges_and_bond_orders": "Intrinsic charges and spin populations come from the DFT code's own form of intrinsic atomic orbitals, and bond orders are Wiberg–Mayer indices in similar orbitals.", "spin_orbit_coupling": "Its shift is that of self-consistent two-component PBE0, in a triple-zeta basis with spin–orbit core potentials on heavy atoms. A light degenerate radical has its first-order lowering instead, and a free F, Cl or Br atom has its hydride's shift plus that lowering (an atom's from the DFT code's built-in PBE atom)."}, "check_against_measurements": "This kind of step is unchecked, as the check had no such case. On 16 measured enthalpies of reductive elimination (of H2, CH4, SiH4 or a halogen, mostly from groups 13 and 14), ωB97M-V is off by a mean of 11 kJ/mol (3.7%), and passes the marks that were set beforehand.", "check_of_the_search": "Of 139 random reactions that were searched again, with 2.5 times the effort and other random starts, 0 of 263 species and 2 of 32 saddles came out over 4 kJ/mol lower. The largest fall in a barrier was 41 kJ/mol (13%). The reaction enthalpies moved by a mean of 0.1 kJ/mol (0.04%). That leaves out 1 whose repeat hadn't ended.", "products_less_reactants": {"enthalpy_at_298_K_kJ_per_mol": {"ωB97M-V": 167.2, "PBE0-D3(BJ)": 178.0, "r²SCAN-D4": 173.4, "ωB97M(2)": 171.1, "CCSD(T)": 172.1}, "agreement": "The 5 values agree on its sign. They span 11 kJ/mol, or 6% of ωB97M-V's.", "its_parts_kJ_per_mol": {"ωB97M-V electronic energy": 185.7, "spin–orbit shift": 0.0, "PBE0-D3(BJ) zero-point energy": -18.5, "heating to 298 K": 0.0}, "PBE0-D3(BJ)_entropy_at_298_K_J_per_mol_K": 171, "ωB97M-V_Gibbs_energy_at_1_bar_kJ_per_mol": {"298 K": 116, "500 K": 78, "700 K": 40}, "D3(BJ)_dispersion's_part_of_PBE0's_value_kJ_per_mol": 18.9}, "barrier": {"path": "One step, in the reactant's spin, in which a hydrogen moves from the ligand's β carbon to the centre, through a four-membered ring. No other mechanism was searched, and one may be faster.", "search": "It's the lowest found in 40 tries with the learned potential OrbMol-v2, refined in PBE0-D3(BJ). It was followed downhill to both sides in PBE0-D3(BJ) too.", "check_against_measurements": "This reaction counts as unchecked, as the check had too few cases like it. A check on 9 measured activation energies (of β-hydride elimination from alkyls of B, Al and Ga, and of the decay of SiH4, Si2H6 and GeH4) missed its marks, as only 5 gave a saddle in PBE0. With ωB97M-V added for such saddles, 9 of the same cases give one, and ωB97M-V is off by a mean of 10 kJ/mol (6.3%), and most on Si2H6, whose saddle lies under its products. Its changes between like molecules are 83% off, and too few are clear for a verdict.", "notes": ["In enthalpy the saddle lies below the separate products, so parting those takes more than this barrier."], "from_the_separate_reactants_to_the_saddle_without_tunnelling": {"enthalpy_at_298_K_kJ_per_mol": {"ωB97M-V": 155.6, "PBE0-D3(BJ)": 163.7, "r²SCAN-D4": 151.2, "ωB97M(2)": 159.9, "CCSD(T)": 159.7}, "agreement": "The 5 values agree on its sign. They span 13 kJ/mol, or 8% of ωB97M-V's.", "its_parts_kJ_per_mol": {"ωB97M-V electronic energy": 171.6, "spin–orbit shift": 0.0, "PBE0-D3(BJ) zero-point energy": -14.5, "heating to 298 K": -1.6}, "PBE0-D3(BJ)_entropy_at_298_K_J_per_mol_K": -9, "ωB97M-V_Gibbs_energy_at_1_bar_kJ_per_mol": {"298 K": 158, "500 K": 159, "700 K": 160}, "D3(BJ)_dispersion's_part_of_PBE0's_value_kJ_per_mol": -2.3}, "saddle_in_PBE0-D3(BJ)": {"imaginary_wavenumber_cm⁻¹": 178, "breaking": [{"bond": "C–H", "length_Å": 2.023, "order": 0.16}, {"bond": "Zr–N", "length_Å": 2.434, "order": 0.3}], "forming": [{"bond": "Zr–H", "length_Å": 1.944, "order": 0.59}], "moving_hydrogen's_intrinsic_charge_e": -0.34, "centre's_intrinsic_charge_e": 1.47, "atoms_Å": "Zr 0.000 0.000 0.000; C -1.426 -2.633 1.439; C -2.073 -1.812 0.375; N -1.565 -1.682 -0.804; C -2.466 -1.145 -1.815; H -1.861 -3.637 1.385; H -1.631 -2.226 2.428; H -0.352 -2.722 1.286; H -3.121 -1.548 0.556; H -1.520 -0.054 1.211; H -2.915 -0.193 -1.504; H -1.919 -0.973 -2.738; H -3.272 -1.856 -2.014; C 1.189 2.248 2.083; O 0.823 1.322 1.124; H 1.350 3.234 1.632; H 2.119 1.946 2.579; H 0.411 2.347 2.848; C -0.355 1.811 -2.721; O -0.357 0.947 -1.639; H 0.489 1.603 -3.388; H -0.283 2.853 -2.392; H -1.279 1.701 -3.301; C 1.846 -2.584 -0.519; O 1.344 -1.407 0.018; H 1.069 -3.138 -1.059; H 2.239 -3.229 0.276; H 2.667 -2.379 -1.215"}}, "rates": {"method": "Transition-state theory for this one path, with no tunnelling or recrossing. It's capped where the step or its reverse would outrun the collisions of hard spheres 5 Å across. It's the forward rate alone, in the high-pressure limit, so a small molecule at a reactor's pressure can be far slower, and a surface far faster. The rates aren't checked against measurements, and an error of 10 kJ/mol changes one 8-fold at 300 °C. The methods share their entropies, whose error can be tenfold too, and isn't in the spread.", "200 °C": {"log10_of_the_rate_per_s": {"ωB97M-V": -4.6, "PBE0-D3(BJ)": -5.5, "r²SCAN-D4": -4.1, "ωB97M(2)": -5.1, "CCSD(T)": -5.0}, "spread_across_methods_in_powers_of_ten": 1.4, "in_ωB97M-V": {"set_by": "the saddle", "ΔH_kJ_per_mol": 156, "log10_of_the_prefactor_of_exp(−ΔH/RT)_per_s": 12.6}}, "300 °C": {"log10_of_the_rate_per_s": {"ωB97M-V": -1.5, "PBE0-D3(BJ)": -2.2, "r²SCAN-D4": -1.1, "ωB97M(2)": -1.9, "CCSD(T)": -1.8}, "spread_across_methods_in_powers_of_ten": 1.1, "in_ωB97M-V": {"set_by": "the saddle", "ΔH_kJ_per_mol": 156, "log10_of_the_prefactor_of_exp(−ΔH/RT)_per_s": 12.7}}, "400 °C": {"log10_of_the_rate_per_s": {"ωB97M-V": 0.7, "PBE0-D3(BJ)": 0.1, "r²SCAN-D4": 1.1, "ωB97M(2)": 0.4, "CCSD(T)": 0.4}, "spread_across_methods_in_powers_of_ten": 1.0, "in_ωB97M-V": {"set_by": "the saddle", "ΔH_kJ_per_mol": 156, "log10_of_the_prefactor_of_exp(−ΔH/RT)_per_s": 12.8}}}, "species": [{"species": "Zr(NEtMe)(OMe)3", "name": "(ethylmethylamido)trimethoxozirconium", "formula": "C6H17NO3Zr", "spin": "singlet", "starts_relaxed": {"by the learned potential": 40, "by DFT, until clearly higher": 3}, "in_PBE0-D3(BJ)": {"bonds_to_the_centre": [{"ligand": "NEtMe", "count": 1, "distances_Å": {"Zr–N": 2.056}, "bond_order": 0.92, "relaxed_force_constant_N_per_m": 278, "ligand's_intrinsic_charge_e": -0.36}, {"ligand": "OMe", "count": 3, "distances_Å": {"Zr–O": 1.932}, "bond_order": 0.93, "relaxed_force_constant_N_per_m": 359, "ligand's_intrinsic_charge_e": -0.41}], "angles_degrees": {"N–Zr–O": [105, 110], "O–Zr–O": [109, 111]}, "centre's_charge_e": {"intrinsic": 1.56, "Bader": 2.58}, "dipole_moment_D": 0.4, "highest_filled_level_eV": -5.86, "orbital_gap_eV": 5.61, "zero_point_energy_kJ_per_mol": 612.9, "entropy_at_298_K_J_per_mol_K": 587, "strongest_harmonic_infrared_bands_[cm⁻¹,km/mol]": [[528, 191], [1209, 1301], [1244, 262], [2966, 246], [2996, 318]], "atoms_Å": "Zr 0.000 0.000 0.000; C -1.227 -1.940 2.257; C -2.328 -1.650 1.256; N -1.891 -0.785 0.188; C -2.954 -0.521 -0.752; H -1.587 -2.595 3.051; H -0.867 -1.020 2.727; H -0.378 -2.438 1.779; H -2.699 -2.602 0.842; H -3.184 -1.197 1.781; H -3.812 -0.031 -0.268; H -2.610 0.133 -1.556; H -3.328 -1.447 -1.213; C 0.655 1.760 2.725; O 0.428 1.092 1.535; H 0.421 2.826 2.626; H 1.703 1.669 3.031; H 0.031 1.353 3.530; C 0.264 1.876 -2.686; O -0.043 1.056 -1.610; H 1.056 1.437 -3.301; H 0.599 2.862 -2.347; H -0.618 2.017 -3.320; C 2.156 -2.509 -0.111; O 1.306 -1.417 -0.133; H 1.704 -3.351 0.426; H 3.100 -2.260 0.386; H 2.387 -2.844 -1.128"}}, {"species": "ZrH(OMe)3", "name": "hydridotrimethoxozirconium", "formula": "C3H10O3Zr", "spin": "singlet", "starts_relaxed": {"by the learned potential": 32, "by DFT, until clearly higher": 1}, "in_PBE0-D3(BJ)": {"bonds_to_the_centre": [{"ligand": "H", "count": 1, "distances_Å": {"Zr–H": 1.874}, "bond_order": 0.83, "relaxed_force_constant_N_per_m": 151, "ligand's_intrinsic_charge_e": -0.36}, {"ligand": "OMe", "count": 3, "distances_Å": {"Zr–O": 1.913}, "bond_order": 1.01, "relaxed_force_constant_N_per_m": 387, "ligand's_intrinsic_charge_e": -0.37}], "angles_degrees": {"H–Zr–O": [106], "O–Zr–O": [113]}, "centre's_charge_e": {"intrinsic": 1.47, "Bader": 2.5}, "dipole_moment_D": 2.9, "highest_filled_level_eV": -7.35, "orbital_gap_eV": 7.01, "zero_point_energy_kJ_per_mol": 341.6, "entropy_at_298_K_J_per_mol_K": 464, "strongest_harmonic_infrared_bands_[cm⁻¹,km/mol]": [[582, 430], [1206, 1340], [1632, 380], [3012, 315], [3082, 199]], "atoms_Å": "Zr 0.000 0.000 0.000; H -0.696 -1.569 -0.754; C 2.062 -0.812 2.438; O 1.179 -0.575 1.393; H 1.686 -0.382 3.371; H 2.193 -1.888 2.585; H 3.043 -0.373 2.226; C -2.488 1.809 1.182; O -1.511 0.974 0.655; H -2.536 2.751 0.626; H -2.279 2.038 2.232; H -3.468 1.327 1.125; C 1.611 1.687 -2.327; O 0.908 0.903 -1.421; H 1.586 1.231 -3.321; H 1.172 2.687 -2.398; H 2.657 1.790 -2.023"}}, {"species": "MeN=CHMe", "name": "N-methylethanimine", "formula": "C3H7N", "smiles": "CC=NC", "spin": "singlet"}], "run_times": ["search over shapes, conformers and spins, with the learned potential OrbMol-v2, 3 runs (11 to 28 atoms): 27 to 309 s each on 4 vCPUs (AMD EPYC).", "PBE0-D3(BJ) relaxations and vibrations, in the DFT code (28 atoms): 549 s on 16 vCPUs (AMD EPYC).", "single points in four functionals, with PBE0's charges and bond orders, in the DFT code, 2 runs (28 atoms): 159 to 170 s each on 16 vCPUs (AMD EPYC).", "PBE0-D3(BJ) relaxations and vibrations, in the DFT code (17 atoms): 176 s on 8 vCPUs (AMD EPYC).", "single points in four functionals, with PBE0's charges and bond orders, in the DFT code (17 atoms): 104 s on 8 vCPUs (AMD EPYC).", "PBE0-D3(BJ) relaxations and vibrations, in the DFT code (11 atoms): 15 s on 4 vCPUs (AMD EPYC).", "single points in four functionals, with PBE0's charges and bond orders, in the DFT code (11 atoms): 34 s on 4 vCPUs (AMD EPYC).", "PBE0 single points without and with spin–orbit coupling, in the DFT code, 2 runs (28 atoms): 26 to 27 s each on 8 vCPUs (AMD EPYC).", "CCSD(T) in a triple-zeta basis, and MP2 in a quadruple-zeta one, in the DFT code, 2 runs (28 atoms): 48 to 55 s each on one H200.", "PBE0 single points without and with spin–orbit coupling, in the DFT code, 2 runs (11 to 17 atoms): 4 to 13 s each on 4 vCPUs (AMD EPYC).", "CCSD(T) in a triple-zeta basis, and MP2 in a quadruple-zeta one, in the DFT code (17 atoms): 329 s on 16 vCPUs (AMD EPYC).", "CCSD(T) in a triple-zeta basis, and MP2 in a quadruple-zeta one, in the DFT code (11 atoms): 12 s on 8 vCPUs (AMD EPYC).", "search for the saddle point, with the learned potential OrbMol-v2 (28 atoms): 1,100 s on 4 vCPUs (AMD EPYC).", "PBE0-D3(BJ) saddle search and vibrations, in the DFT code (28 atoms): 801 s on 16 vCPUs (AMD EPYC)."]}